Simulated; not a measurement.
{"formula": "Sr2MgS3", "space_group": "Pnma", "property": "barrier to an ion's migration", "of": {"ion": "Mg", "charge": 2, "mechanism": "vacancy", "path": "the easiest"}, "method": {"name": "r²SCAN in a supercell, on paths from nudged elastic bands in the learned potential PET-MAD", "program": "The DFT code, with UPET 0.3.1 and ASE 3.30 for the paths", "known_error": "For doubly charged ions in crystals without moments we have compared only four barriers with measurements, which plain r²SCAN missed by 0.1 to 0.3 eV, three of them too low."}, "notes": ["The barrier is the least energy, above the lowest form of one isolated vacancy, at which the hops that were found join into an endless path. The energy to make the vacancy, its binding to other defects, and zero-point motion are left out.", "The supercell has 96 atoms and repeats every 12.0 Å, with the crystal's lattice held. The vacancy is made by removing Mg²⁺, against a uniform background charge, so no polaron goes with it.", "The potential's own figures, the neighbours at the saddle and the size corrections come from structures that the learned potential PET-MAD relaxed and DFT didn't. The potential was trained on r²SCAN, and has no notion of charge.", "Each energy has its own size correction, for the strain between the defect and its periodic copies, which the potential finds in a cell of 288 atoms. By a sum over point charges, the charge's interaction with its copies makes the barrier too high by about 0.5 eV divided by the static permittivity, which wasn't calculated.", "The search follows a limited number of forms and hops, and can miss a lower path.", "Fixed settings of the search for hops, unless a run says otherwise: BFGS relaxes the defect's forms to 0.015 eV/Å or for 150 steps, whichever comes first. Each hop is first relaxed halfway along, in up to 5 of the roomiest ways past the atoms in between. Only hops that may bear on a barrier, and a few more, get a band, by one of those ways. Another way gets one only if its middle lies below that band's top, so a lower way can be missed. A band starts with 5 to 9 images between its ends, and has springs of 1 eV/Å² and the improved tangent. FIRE moves it to 0.3 eV/Å or for 25 steps, and then, with its top image climbing and looser limits for the others, to 0.04 eV/Å or for 80 steps. A band that passes a resting place is split there. A top image that hasn't settled is then moved on its own, by BFGS. A hop is given up if its ends relax to other places, if over 0.12 eV/Å is left on its top image, or if an atom jumps over 2.2 Å between images. In a larger cell BFGS relaxes each form and saddle to 0.01 eV/Å or for 110 steps, with a saddle kept from moving along its unstable mode, or along its band if none is found. It counts as lost there if its fastest atom's distance to one of its 4 nearest neighbours changes by over 0.3 Å. Any band still running 120 minutes into the search is stopped, and so is any relaxation at 180 minutes.", "Fixed settings of the denser bands in PET-MAD: up to 12 hops that still have no saddle, and may decide the easiest path or the barrier that was asked for, get such bands from two starts, and keep the lower. Those have 7 to 35 images between their ends, whatever number the run has set, and springs of 5 eV/Å². FIRE moves them whole for up to 250 steps, and only then do their top images climb, by BFGS. They are given up 220 minutes into the search, and in this potential the search's other two limits on time are 180 minutes longer than usual.", "Fixed settings of DFT's correction of a hop: it takes up to 10 quasi-Newton steps, which start from the potential's force constants and move no atom over 0.2 Å. They end once the next is predicted to change the energy by under 0.02 eV, or 0.06 after the last that is allowed, and that change is added. A saddle whose first forces reach 0.15 eV/Å (rms) is also tested by a step off it, if any step is left.", "The remaining notes are on the crystal's structure and ground state.", "The gap in r²SCAN is typically 20 to 30% too narrow, by our tests."], "caution": "Some of these results are doubtful; see the notes after them.", "structure": {"cell": {"a": 8.663, "b": 4.122, "c": 16.564}, "sites": [["Sr", "4c", 0.0934, 0.25, 0.2178], ["Sr", "4c", 0.2161, 0.25, 0.9516], ["Mg", "4c", 0.1081, 0.25, 0.6247], ["S", "4c", 0.0357, 0.25, 0.4031], ["S", "4c", 0.1648, 0.25, 0.7695], ["S", "4c", 0.3679, 0.25, 0.5723]], "relaxed_in": "r²SCAN", "starting_structure": "a calculated one from the Open Quantum Materials Database"}, "values": {"barrier_eV": 1.84, "path_crosses_the_crystal": "along b", "hops_calculated_in_DFT": [{"between": "two Mg sites", "length_Å": 4.12, "direction": "along b", "saddle_above_the_lowest_form_eV": 1.84}], "neighbours_of_the_moving_ion": {"at_the_limiting_saddle": "3 S at 2.27 to 2.64 Å, 2 more S at 2.86 Å and 2 Sr at 2.88 to 3.36 Å", "nearest_other_atom_there": "Sr at 3.38 Å", "nearest_S_there_had_they_not_moved": "1.92 to 2.87 Å", "nearest_S_when_it_is_on_its_lattice_site": "4 at 2.41 to 2.45 Å"}, "size_correction_in_the_barrier_eV": -0.01, "by_the_learned_potential_alone": {"barrier_eV": 1.74, "energies_along_the_limiting_hop_without_size_correction_eV": [0.0, 0.29, 1.01, 1.52, 1.72, 1.75, 1.73, 1.53, 0.98, 0.25, 0.0], "limiting_hop_bows_by_Å": 0.6}}, "ground_state": {"method": "r²SCAN", "program": "dft", "energy_above_hull_meV_per_atom": 58, "magnetic_order": "none"}, "notes_on_the_results": {"notes": ["For the vacancy and the saddle, DFT's energy is that of a structure which the potential relaxed and DFT didn't, since DFT's forces on it were already small.", "On the potential's vacancy and saddle, r²SCAN found forces of 0.04 eV/Å (rms), for which the change from relaxing, under 0.02 eV, was only estimated.", "Of 3 candidate hops, the potential has a finished band for each. With no correction for the cell's size, it has the limiting hop's top at 1.75 eV. The lowest hops that this calculation left to the potential are one of 4.98 Å, with its top at 2.54 eV; one of 6.00 Å along ⟨201⟩, at 4.35 eV.", "Joining hops into one network in all three directions takes 4.28 eV, by a calculation that rests partly on structures which only the potential relaxed. The search tries no hop longer than 6.3 Å, and the 4.28 eV hop is nearly that long, so it may have missed a lower path.", "In the supercell the potential has 1.75 eV for the saddle that limits its own easiest path, and on the same structures, with no atom moved, a second potential, PET-OMat, has 1.68 eV."]}, "run_times": {"this_property": ["The learned potential PET-MAD, relaxations and nudged elastic bands for a vacancy's hops, then single points of the smaller cell in PET-OMat (95 atoms, at least 3 paths, minima and saddles relaxed again with 287 atoms): 4.9 min on 16 vCPUs (AMD EPYC).", "The learned potential PET-MAD, finite-difference Hessian to precondition DFT's steps, 2 runs (95 atoms): 65 to 77 s each on 4 vCPUs (Intel Xeon).", "r²SCAN single point, 2 runs (95 atoms, 1 k-point, charged cell): 17 to 19 s each on 16 vCPUs (AMD EPYC).", "Together these used 97 vCPU-minutes."]}}